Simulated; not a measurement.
{"formula": "SrPbGeO4", "space_group": "P2_12_12_1", "property": "large polarons", "method": {"name": "r²SCAN, by Fröhlich's model and Feynman's solution of it, from the band masses, the Born charges and the vibrations at Γ", "program": "dft", "known_error": "In our tests on six simple semiconductors and halides, the electrons' coupling lay within 20% of the value that follows from measurements in five (listed by Devreese, arXiv:cond-mat/0004497) and was half of it in CuCl (whose measured phonon we took from memory), and holes, edges of d or f bands and compounds of Pb, Bi or Po weren't tested."}, "notes": ["Spin–orbit coupling is left out. Where an edge is made of the levels of Pb, other than s levels, it can change that carrier's mass severalfold, and the other values change with the mass.", "Masses are in electron masses, at the polar phonons' energy from each band edge, and α is the Fröhlich coupling. The model leaves out short-range forces, which can trap a carrier whatever its α.", "Here k is in the reciprocal vectors of the cell that is given.", "The remaining notes are on the crystal's structure and ground state.", "The gap in r²SCAN is typically 20 to 30% too narrow, by our tests.", "With spin–orbit coupling a gap in r²SCAN is usually too narrow, so it needn't be nearer the real one than the gap without."], "values": {"electron_frohlich_coupling": null, "electron_polaron_binding_meV": null, "electron_polaron_mass_m_e": null, "hole_frohlich_coupling": 6.11, "hole_polaron_binding_meV": null, "hole_polaron_mass_m_e": null, "mean_longitudinal_polar_phonon_meV": 44}, "structure": {"cell": {"a": 6.008, "b": 7.323, "c": 9.966}, "sites": [["Sr", "4a", 0.0209, 0.2484, 0.2075], ["Pb", "4a", 0.0681, 0.4371, 0.592], ["Ge", "4a", 0.0247, 0.9634, 0.587], ["O", "4a", 0.0458, 0.5607, 0.0693], ["O", "4a", 0.1075, 0.7374, 0.5499], ["O", "4a", 0.2114, 0.4898, 0.8082], ["O", "4a", 0.2493, 0.9455, 0.1738]], "relaxed_in": "r²SCAN", "starting_structure": "a calculated one from the Materials Project"}, "ground_state": {"method": "r²SCAN", "program": "dft", "energy_above_hull_meV_per_atom": 0, "magnetic_order": "none"}, "notes_on_the_results": {"notes": ["ε∞ is 3.97 and ε₀ is 15.8, and 1/ε∞ − 1/ε₀, as a mean over directions, is 0.188. The longitudinal polar modes that screen most lie between 20 and 98 meV. One mean stands for them only roughly.", "Electrons, at a point near k = (0.5, 0.29, 0.5): the conductivity mass is 1.4, and α uses ⟨√m⟩² = 1.2, over 2 bands. Summed over the polar modes, α is 3.79, and with a mean phonon of 45 meV the length √(ħ/2mω) is 8.5 Å. The polaron is bound by 178 meV, and its mass is 3.7. With the band's anisotropy, the coupling adds to the polaron's mass, to first order, as α = 4.27 would in a round band. The bands' mixing, which is left out, would make the polaron heavier. By direction and band, the masses run from about 0.54 to 2.3 or more, so one mass stands for them only roughly. None of these numbers for the electrons counts as a value, since in r²SCAN another valley at a point near k = (0, 0.4, 0), or a flat stretch of the band, lies within 0.05 eV of their edge, and the model leaves that out.", "Holes, at a point near k = (0.29, 0.44, 0): the conductivity mass is 2.6, and α uses ⟨√m⟩² = 3.1, over 2 bands. Summed over the polar modes, α is 6.11, and with a mean phonon of 44 meV the length √(ħ/2mω) is 5.3 Å. The polaron is bound by 305 meV, and its mass is 24. With the band's anisotropy, the coupling adds to the polaron's mass, to first order, as α = 7.07 would in a round band. The bands' mixing, which is left out, would make the polaron heavier. By direction and band, the masses run from about 0.90 to 17 or more, so one mass stands for them only roughly. The polaron's binding and mass count as no value, since so strongly coupled a carrier may well trap itself and hop, which a large polaron's model doesn't describe.", "Each band within 0.12 eV of an edge is calculated out to 0.4 Å⁻¹ from it, and interpolated smoothly between the calculated directions. The conductivity mass is from the carriers' mean squared speed in those bands, by Boltzmann's weights. Their kT is set to two fifths of the phonons' energy, so that a parabolic band's current would be carried at that energy.", "For the coupling and the range of masses, a band is taken as a parabola in each direction, which understates α and the polaron's mass where it flattens further out. Where it doesn't reach the phonons' energy, the parabola is fitted where it comes nearest to that, and is rough. In the coupling, a split-off band counts by its Boltzmann factor at 300 K, or is left out if it's over 0.04 eV away and flat in some direction. A polaron's mass is the conductivity mass times the factor that Feynman's whole solution gives for the ellipsoid that best fits its band."]}, "run_times": {"this_property": ["r²SCAN DFPT Γ-point phonons, permittivity and Born charges with their ground state (28 atoms, 24 k-points, further k-points of its own for the field's response): 2.1 min on 16 vCPUs (Intel Xeon).", "r²SCAN single point with band energies, 2 runs (28 atoms, 24 k-points): 34 s (bands at 99 k-points) and 3.0 min (bands at 197 k-points) on 16 vCPUs.", "r²SCAN single point with band energies, 3 runs (28 atoms, 24 k-points): from 30 s (bands at 1 k-point) to 42 s (bands at 7 k-points) on 4 vCPUs (Intel Xeon), summing to 1.7 min.", "Together these used 97 vCPU-minutes."]}}